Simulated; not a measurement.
{"formula": "Zn3V2O8", "space_group": "Cmce", "property": "core-level binding energy in X-ray photoemission", "of": {"line": "O 1s"}, "method": {"name": "HSE06 without the valence electrons' spin–orbit coupling, with a core electron taken out of one atom in a supercell of 104 atoms, and the valence electrons relaxed (ΔSCF)", "program": "dft", "known_error": "In our tests without moments, this calculation in HSE06 missed 25 measured lines of B to Ti by 0.45 eV on average, mostly on the low side."}, "notes": ["The hole leaves the supercell charged. The DFT code adds 0.42 eV for its periodic images, with the electrons' permittivity of 4.5 to 4.6 that it gives in r²SCAN.", "Counted from the valence band's top, an energy tells as much of that top as of the atom's charge, and a spectrum that is counted from the Fermi level would lie higher.", "The sites of O are numbered as the structure lists them, and a value without a site is the mean over its atoms.", "The energies are the calculation's own, with no measured line to set their scale. In the supercell, the DFT code's search for a lower state of the electrons was off. Satellites, vibrations and surfaces are left out.", "The remaining notes are on the crystal's structure and ground state.", "In our tests on thirteen oxides of pentavalent V, the gap in r²SCAN was from 13% narrower than the measured one to 30% wider, and more often wider."], "values": {"binding_energy_from_the_valence_band_top_eV": 526.83, "binding_energy_from_the_valence_band_top_by_site_eV": {"O1": 526.9, "O2": 526.85, "O3": 526.78}, "counted_from": "the valence band's top"}, "structure": {"cell": {"a": 6.052, "b": 11.54, "c": 8.243}, "sites": [["Zn", "4a", 0, 0, 0], ["Zn", "8e", 0.25, 0.1361, 0.25], ["V", "8f", 0, 0.1223, 0.6202], ["O", "8f", 0, 0.0005, 0.7547], ["O", "8f", 0, 0.2501, 0.2277], ["O", "16g", 0.2284, 0.1183, 0.5011]], "relaxed_in": "r²SCAN", "starting_structure": "a calculated one from the Materials Project"}, "ground_state": {"method": "r²SCAN", "program": "dft", "energy_above_hull_meV_per_atom": 0, "magnetic_order": "none"}, "notes_on_the_results": {"notes": ["The same calculation in plain r²SCAN gives a mean of 528.32 eV. Part of that difference is the core's own, and alike in all of the element's crystals."]}, "run_times": {"this_property": ["HSE06 single point (26 atoms, 3×3×3 k-mesh): 46 s on 16 vCPUs (AMD EPYC).", "r²SCAN DFPT permittivity and Born charges with their ground state (26 atoms, 45 k-points): 1.7 min on 16 vCPUs (AMD EPYC).", "pydefect, image-charge correction: 1 s on 4 vCPUs (Intel Xeon).", "HSE06 ΔSCF core-level binding energy from a ground state and a spin-polarised core-hole run, 3 runs (104 atoms, 4 k-points): 33 to 43 min each on 32 vCPUs (AMD EPYC), summing to 1.9 h.", "r²SCAN single point (26 atoms, 16 k-points): 11 s on 4 vCPUs (AMD EPYC).", "r²SCAN ΔSCF core-level binding energy from a ground state and a spin-polarised core-hole run, 3 runs (104 atoms, 4 k-points): 50 to 81 s each on 16 vCPUs (AMD EPYC), summing to 3.2 min.", "Together these used 61 vCPU-hours."]}}